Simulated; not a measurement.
{"material": "amorphous Si₄₀B₃₃Al₂₇ oxide", "family": "silicate glasses and oxynitrides", "design": {"base": "Si", "second": "Al", "second_percent": 27, "third": "B", "third_percent": 33, "fourth": null, "fourth_percent": 0, "nitrogen": 0}, "nominal_atomic_percent": {"Al": 10.0, "B": 12.22, "O": 62.96, "Si": 14.81}, "method": "One cell of this glass, which learned potentials quenched from the melt and DFT then relaxed. One cell's values scatter about the glass's. Springs kept the hot anions from pairing. So fast a quench leaves more disorder than a real glass has, and the composition may really crystallise or unmix. VASP then calculated the cells in r²SCAN+rVV10 at one k-point, without spin. A cell counts as relaxed if no force is over 0.15 eV/Å. A learned potential proposes how the ions follow a strain or a field, and directions in which it slides are pinned. That can leave one cell's modulus a fifth too high. The moduli are Voigt's averages, an upper bound. Neighbours are counted within 1.32 times the cation's usual distance to its three nearest anions, and their means are over the cations. The mean bond length averages each kind of bond's median. The formation energy is from the elements' crystals and molecules, whose runs had their own cutoff and k-meshes, with no correction. The electrons' responses are plain r²SCAN's. The spectrum is of independent electrons on a finer mesh, with the empty bands raised by HSE06's shift. Tauc's line is fitted where α is 30,000 to 200,000 per cm, and no gap is given where it ends well below the cells' lowest transitions. The index is at 633 nm, from ε∞ in a finite field, with that spectrum's dispersion.", "check_against_measurements": {"summary": "Against measurements on dense films and bulk glasses of oxides and oxynitrides, this method's mean error, and its root-mean-square error in a change, were: density 1% low and 5% (45 cases); Young's modulus 18% low and 21% (29 cases); index 1% high and 3% (34 cases); dielectric constant κ 3% low and 37% (76 cases); Tauc gap 13% low and 23% (31 cases, and 1 with no value). Over amorphous materials of all sorts, they were 1% high and 2% for 50 bond lengths, and 1% high and 13% for 53 coordination numbers. No formation energy or thermal conductivity was compared.", "properties": {"density": {"bar": "met", "least_change_taken_as_resolved": "12%"}, "Young's modulus": {"bar": "missed, with an error in a change of 21% (23% among films), against a bar of 11% and 64% for predicting no change", "least_change_taken_as_resolved": "26%"}, "refractive index": {"bar": "missed, with an error in a change of 4.1% among films, against a bar of 3.5% and 19% for predicting no change", "least_change_taken_as_resolved": "7%"}, "dielectric constant κ": {"bar": "missed, with an error in a change of 37% (45% among films), against a bar of 15% and 90% for predicting no change", "least_change_taken_as_resolved": "57%"}, "Tauc gap": {"bar": "missed, with an error in a change of 23%, against a bar of 9% and 39% for predicting no change", "least_change_taken_as_resolved": "26%"}, "mean bond length": {"bar": "missed, with an error in a change of 2.7% among films, against a bar of 2% and 22% for predicting no change", "least_change_taken_as_resolved": "4%"}, "mean coordination number": {"bar": "missed, with an error in a change of 13% (15% among films), against a bar of 10% and 69% for predicting no change", "least_change_taken_as_resolved": "17%"}}}, "atoms_in_the_cell": {"Al": 10, "B": 12, "O": 61, "Si": 14}, "density_g_per_cm3": 2.048, "youngs_modulus_gpa": 47.042, "mean_coordination": 3.778, "mean_bond_length_angstrom": 1.596, "formation_energy_ev_per_atom": -2.832, "static_dielectric_constant": 3.938, "refractive_index": 1.454, "tauc_gap_ev": 6.892, "bulk_modulus_gpa": 27.251, "shear_modulus_gpa": 19.402, "electronic_dielectric_constant": 2.092, "hse06_gap_between_levels_at_gamma_ev": 6.416, "failures": [], "structure_from_the_learned_potential": {"cubic_cell_side_angstrom": 11.311, "positions_angstrom": {"Al": [[1.055, 4.565, 8.837], [11.227, 5.173, 0.725], [3.462, 3.824, 4.38], [8.488, 10.346, 10.587], [9.174, 4.197, 4.942], [7.148, 7.798, 4.283], [8.135, 3.19, 9.85], [4.588, 6.737, 10.622], [8.881, 2.956, 1.708], [10.059, 1.724, 5.731]], "B": [[0.38, 9.488, 3.719], [2.513, 1.72, 2.741], [8.693, 1.207, 8.286], [3.013, 4.608, 10.532], [2.974, 10.859, 10.134], [10.777, 3.23, 10.765], [9.325, 10.062, 8.244], [0.626, 0.585, 3.873], [9.357, 0.37, 0.99], [2.485, 8.811, 11.052], [7.068, 1.44, 0.214], [4.861, 1.263, 3.835]], "O": [[10.001, 6.608, 8.46], [2.953, 3.287, 10.733], [8.661, 6.995, 10.713], [6.18, 6.636, 5.168], [7.395, 2.604, 2.623], [5.216, 10.031, 1.145], [7.995, 0.436, 0.437], [9.188, 9.037, 9.222], [0.461, 5.384, 7.134], [10.204, 3.715, 0.754], [4.694, 4.381, 5.412], [10.518, 9.476, 4.411], [2.665, 1.68, 1.415], [3.618, 4.403, 2.77], [3.524, 9.322, 3.003], [10.33, 6.355, 1.603], [6.538, 4.916, 7.205], [5.023, 0.053, 3.341], [10.717, 7.688, 6.206], [9.721, 1.35, 1.795], [9.818, 2.89, 9.826], [11.112, 0.71, 4.91], [9.523, 1.396, 7.286], [2.51, 5.264, 9.483], [9.849, 10.553, 0.413], [0.53, 2.295, 11.012], [1.203, 3.188, 7.746], [9.369, 4.426, 3.183], [3.647, 1.99, 3.668], [5.828, 1.884, 4.599], [10.75, 3.39, 5.647], [1.084, 8.358, 3.419], [8.247, 6.906, 3.244], [7.435, 7.131, 8.399], [7.346, 4.911, 9.824], [5.062, 6.116, 9.07], [1.473, 4.991, 1.371], [1.346, 1.667, 3.403], [8.623, 2.35, 4.907], [8.232, 8.578, 5.421], [7.665, 1.954, 8.728], [5.834, 1.009, 11.229], [0.079, 4.634, 10.298], [3.729, 5.373, 0.216], [0.908, 10.684, 3.303], [6.115, 6.749, 0.142], [6.156, 8.949, 3.424], [9.296, 5.491, 6.087], [9.732, 9.952, 6.996], [7.996, 5.196, 1.207], [7.208, 4.215, 4.797], [4.314, 10.598, 10.015], [3.07, 6.89, 2.344], [2.545, 0.825, 10.233], [6.83, 9.887, 10.394], [7.591, 2.713, 0.162], [3.488, 8.002, 10.722], [2.08, 9.839, 10.217], [1.847, 8.759, 0.955], [8.896, 11.205, 8.929], [1.961, 3.976, 5.222]], "Si": [[7.473, 5.996, 11.231], [10.39, 6.295, 6.908], [6.5, 5.796, 8.527], [9.748, 8.896, 5.689], [7.176, 2.656, 4.174], [9.023, 5.855, 2.378], [5.04, 9.834, 2.741], [2.949, 5.406, 1.757], [8.817, 7.422, 9.171], [0.856, 3.878, 6.337], [2.083, 2.005, 11.201], [5.569, 10.673, 11.015], [2.379, 8.348, 2.423], [6.067, 5.136, 5.635]]}}, "structure_relaxed_by_dft": {"cubic_cell_side_angstrom": 11.277, "positions_angstrom": {"Al": [[1.057, 4.589, 8.798], [11.208, 5.146, 0.736], [3.464, 3.774, 4.357], [8.496, 10.315, 10.561], [9.147, 4.167, 4.938], [7.103, 7.751, 4.278], [8.086, 3.212, 9.825], [4.57, 6.748, 10.61], [8.884, 2.94, 1.733], [10.036, 1.711, 5.726]], "B": [[0.336, 9.458, 3.696], [2.492, 1.697, 2.69], [8.654, 1.234, 8.275], [3.016, 4.613, 10.494], [2.99, 10.847, 10.087], [10.747, 3.24, 10.703], [9.29, 10.056, 8.209], [0.601, 0.588, 3.831], [9.377, 0.354, 1.013], [2.458, 8.799, 11.057], [7.067, 1.427, 0.224], [4.849, 1.232, 3.808]], "O": [[9.983, 6.587, 8.44], [2.967, 3.295, 10.704], [8.634, 6.999, 10.691], [6.145, 6.592, 5.168], [7.374, 2.58, 2.613], [5.165, 9.968, 1.117], [8.006, 0.428, 0.45], [9.176, 9.022, 9.18], [0.466, 5.386, 7.091], [10.182, 3.692, 0.747], [4.679, 4.322, 5.409], [10.426, 9.461, 4.366], [2.652, 1.629, 1.366], [3.654, 4.358, 2.753], [3.484, 9.3, 2.992], [10.316, 6.33, 1.614], [6.516, 4.884, 7.208], [5.044, 0.028, 3.313], [10.655, 7.689, 6.178], [9.723, 1.335, 1.834], [9.772, 2.937, 9.761], [11.094, 0.707, 4.905], [9.498, 1.441, 7.29], [2.518, 5.27, 9.44], [9.868, 10.506, 0.418], [0.537, 2.295, 10.92], [1.209, 3.2, 7.725], [9.349, 4.382, 3.171], [3.629, 1.949, 3.628], [5.798, 1.865, 4.584], [10.72, 3.38, 5.627], [1.054, 8.319, 3.45], [8.231, 6.862, 3.273], [7.428, 7.12, 8.361], [7.311, 4.926, 9.812], [5.046, 6.148, 9.054], [1.484, 4.939, 1.386], [1.32, 1.668, 3.349], [8.602, 2.31, 4.892], [8.154, 8.573, 5.411], [7.612, 1.969, 8.714], [5.837, 0.978, 11.199], [0.09, 4.654, 10.268], [3.719, 5.384, 0.224], [0.861, 10.65, 3.247], [6.089, 6.762, 0.174], [6.113, 8.867, 3.382], [9.258, 5.472, 6.068], [9.672, 9.957, 6.953], [7.975, 5.191, 1.212], [7.196, 4.176, 4.806], [4.323, 10.55, 9.947], [3.056, 6.85, 2.386], [2.587, 0.862, 10.117], [6.843, 9.834, 10.371], [7.582, 2.704, 0.169], [3.469, 8.007, 10.707], [2.062, 9.865, 10.266], [1.788, 8.676, 0.976], [8.862, 11.19, 8.911], [1.96, 3.964, 5.181]], "Si": [[7.444, 6.005, 11.217], [10.353, 6.288, 6.879], [6.476, 5.798, 8.508], [9.675, 8.89, 5.658], [7.156, 2.622, 4.168], [9.006, 5.828, 2.386], [5.007, 9.78, 2.715], [2.957, 5.374, 1.766], [8.804, 7.411, 9.147], [0.862, 3.873, 6.306], [2.091, 2.0, 11.12], [5.563, 10.611, 10.968], [2.343, 8.301, 2.448], [6.046, 5.091, 5.635]]}}, "run_times": ["melt and quench on the learned potential PET-MAD-S 1.6 (with VASP's single points, to correct its pressure), 5 runs (97 to 100 atoms): 4,024 to 6,864 s each on 4 vCPUs (AMD EPYC, Intel Xeon).", "r²SCAN+rVV10 relaxation in VASP, 6 runs (97 to 100 atoms): 251 to 641 s each on 16 vCPUs (AMD EPYC, Intel Xeon).", "r²SCAN response to a field in VASP, 4 runs (97 to 100 atoms): 545 to 1,425 s each on 16 vCPUs (AMD EPYC, Intel Xeon).", "r²SCAN response to a field in VASP (again, by damped steps, as the Born charges had missed their sum rule), 2 runs (100 atoms): 1,688 to 1,751 s each on 16 vCPUs (AMD EPYC).", "r²SCAN+rVV10 force constants in VASP, 4 runs (97 to 100 atoms): 462 to 687 s each on 16 vCPUs (AMD EPYC).", "r²SCAN+rVV10 elastic constants in VASP, 6 runs (97 to 100 atoms): 679 to 1,409 s each on 16 vCPUs (AMD EPYC, Intel Xeon).", "HSE06 levels in VASP, 4 runs (97 to 100 atoms): 97 to 196 s each on 16 vCPUs (AMD EPYC, Intel Xeon).", "r²SCAN optical spectrum in VASP, 4 runs (97 to 100 atoms): 419 to 1,190 s each on 16 vCPUs (AMD EPYC).", "melt and quench on the learned potential PET-MAD-S 1.6 (97 atoms): 5,557 s on 4 vCPUs (AMD EPYC)."]}